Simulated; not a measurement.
{"formula": "C9H10CuN6O", "space_group": "P-1", "property": "refractive index and optical absorption", "method": {"name": "r²SCAN+rVV10 by independent particles, moved to HSE06's gap, without excitons, local fields, phonons or spin–orbit coupling", "program": "dft", "known_error": "We have no test on magnets, and in our tests on 54 other crystals with direct gaps over 1.2 eV, it missed the refractive index measured below the gap by 3% on average."}, "notes": ["In a magnet one shift for all transitions is crude, and those within an ion's own shell, which colour many such crystals, are missing. Local fields, which are strong in a molecule or a molecular ion, would lower the index most along its bonds, and can halve the birefringence, though they hardly changed a carbonate's.", "The onsets share the error of HSE06's gap. In our tests on nine magnetic oxides of copper, HSE06's gap was always wider than the measured one, by 1.4 eV on average.", "Coordinates of k are in the reciprocal axes of the conventional cell.", "The remaining notes are on the crystal's structure and ground state.", "r²SCAN makes azides too stable beside N₂. So an azide can seem stable though the real one would release energy by giving off N₂.", "r²SCAN binds monovalent Cu in oxides too weakly against divalent Cu and the metal, by about 0.1 eV for each Cu atom in our test against measurement. So it makes Cu₂O unstable against CuO and Cu, though the real one is stable.", "Without a U, the gap in r²SCAN+rVV10 of a compound with moments on an open d shell can be several times too narrow.", "r²SCAN+rVV10 can choose the wrong magnetic order, or give one to a crystal that really has none."], "caution": "The crystal's structure or ground state is in some doubt; see the notes after the results.", "values": {"refractive_index_at_long_wavelengths": 1.9, "electronic_permittivity": 3.6, "refractive_index_at_589_nm": 1.99, "refractive_index_at_589_nm_by_polarisation": {"at 31° from a": 1.59, "at 14° from b": 1.96, "at 44° from c": 2.35}, "birefringence_at_long_wavelengths": 0.637, "birefringence_at_589_nm": 0.764, "abbe_number": 11, "onset_of_direct_absorption_at_1_per_μm_eV": 3.4, "onset_above_band_gap_eV": 0.57, "onset_of_direct_absorption_at_10_per_μm_eV": 3.48, "direct_absorption_at_589_nm_per_μm": 0, "efficiency_of_an_ideal_solar_cell_0.5_μm_thick_by_direct_absorption_percent": 2.7}, "structure": {"cell": {"a": 7.058, "b": 8.732, "c": 9.684, "alpha": 65.44, "beta": 70.66, "gamma": 80.3}, "sites": [["Cu", "2i", 0.1687, 0.0652, 0.0315], ["C", "2i", 0.0193, 0.5941, 0.7515], ["C", "2i", 0.0797, 0.3084, 0.1473], ["C", "2i", 0.306, 0.9662, 0.4182], ["C", "2i", 0.3383, 0.8318, 0.3709], ["C", "2i", 0.4239, 0.8957, 0.8099], ["C", "2i", 0.4219, 0.5466, 0.2566], ["C", "2i", 0.427, 0.1043, 0.3266], ["C", "2i", 0.4612, 0.2983, 0.8228], ["C", "2i", 0.4911, 0.8387, 0.2341], ["O", "2i", 0.014, 0.1629, 0.1876], ["N", "2i", 0.0485, 0.8457, 0.1323], ["N", "2i", 0.0456, 0.2093, 0.7296], ["N", "2i", 0.1373, 0.27, 0.5982], ["N", "2i", 0.2352, 0.378, 0.0217], ["N", "2i", 0.3073, 0.2698, 0.9478], ["N", "2i", 0.3927, 0.0248, 0.855], ["H", "2i", 0.0291, 0.352, 0.3562], ["H", "2i", 0.0215, 0.5372, 0.1851], ["H", "2i", 0.1816, 0.6033, 0.7172], ["H", "2i", 0.1897, 0.9623, 0.5261], ["H", "2i", 0.2471, 0.7221, 0.4388], ["H", "2i", 0.2619, 0.5746, 0.2979], ["H", "2i", 0.3259, 0.7905, 0.8858], ["H", "2i", 0.4059, 0.2102, 0.3611], ["H", "2i", 0.4663, 0.4594, 0.3618], ["H", "2i", 0.4473, 0.4846, 0.1746]], "relaxed_in": "r²SCAN+rVV10", "starting_structure": "a measured one from the Crystallography Open Database"}, "ground_state": {"method": "r²SCAN+rVV10", "program": "dft", "energy_above_hull_meV_per_atom": 276, "magnetic_order": "ferromagnetic", "kind_of_order_is_decided_in_this_method": false}, "notes_on_the_results": {"notes": ["Every transition is moved up by 1.23 eV, which makes the least direct gap 2.98 eV, as in HSE06. The band gap in HSE06 is 2.83 eV, and without a phonon or the flip of a spin nothing is absorbed between the two.", "The transition across r²SCAN+rVV10's least direct gap, at a point near k = (−0.19, 0.14, 0.33), is forbidden or nearly so: its Kane energy 2|p|²/m is under 0.01 eV. The first transition at that point whose mean Kane energy is 1 eV or more lies 0.84 eV higher.", "Direct absorption that is under 1 per μm, but can still matter in a thick piece, begins at the least direct gap of 2.98 eV.", "Some polarisation reaches 1 per μm at 2.98 eV, and at 3.53 eV all of them do, a spread of 0.55 eV. The first polarisation lies at 42° from b and the last at 35° from b, 64° apart. In between, the strongest absorption falls back to 0.47 per μm, at 3.10 eV.", "Up to 10 eV, the mean ε₂, smoothed by 0.1 eV, has 6 peaks, of which the lowest in energy and the most prominent are 5.4 at 3.8 eV, 3.3 at 4.9 eV, 3.7 at 6.2 eV and 2.8 at 7.2 eV.", "Sunlight (AM1.5G) offers 2.9 mA/cm² above the band gap of 2.83 eV, of which a film 500 nm thick on a mirror, with no reflection at its front, absorbs 1.2 by direct transitions. With only the radiative loss of a perfect absorber with that gap, a film's efficiency would be 2.7%.", "The remaining notes are on the crystal's structure and ground state.", "Its volume ends 10% smaller and its cell's a ends 7% shorter than in the measured structure from which it began. The calculation leaves out thermal and zero-point expansion.", "The magnetic order is undecided, since the lowest states are too close to rank with confidence."]}, "run_times": {"this_property": ["HSE06 single point with band energies (54 atoms, 18 k-points, bands at 8 k-points, spin-polarised): 86 s on 32 vCPUs (Intel Xeon).", "r²SCAN+rVV10 single point with independent-particle optics (54 atoms, 96 k-points, 229 bands, k·p interpolation between the k-points, spin-polarised): 2.4 min on 16 vCPUs (AMD EPYC).", "r²SCAN+rVV10 single point with independent-particle optics (54 atoms, 96 k-points, 1 k-point for the optics, 70 empty bands, spin-polarised): 95 s on 16 vCPUs (AMD EPYC).", "Together these used 1.8 vCPU-hours."]}}